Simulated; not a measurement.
{"formula": "La3YSe4", "space_group": "Cmmm", "property": "electric field gradients and quadrupole couplings", "method": {"name": "r²SCAN+rVV10", "program": "dft", "known_error": "In our tests on 74 crystals, 83 quadrupole couplings of various elements lay typically 10% from the measured ones, and within 25% four times in five, though small ones can be far off."}, "notes": ["The gradients are for atoms at rest. Vzz is the tensor's principal value of largest size. A coupling is the size of eQVzz/h, for the isotope's tabulated quadrupole moment Q (Stone, IAEA, INDC(NDS)-0833, 2021). A site's number counts its element's sites in the structure's order."], "caution": "Some of these results are doubtful; see the notes after them.", "values": {"sites": {"La1": {"Vzz_1e21_V_per_m2": 0.58, "asymmetry": 0.9, "Vzz_axis": "along c", "isotope": "139La", "quadrupole_coupling_size_MHz": 2.88, "highest_NQR_line_MHz": 0.563}, "La2": {"Vzz_1e21_V_per_m2": 1.27, "asymmetry": 0.88, "Vzz_axis": "at 34° to its shortest bond (to Se)", "isotope": "139La", "quadrupole_coupling_size_MHz": 6.32, "highest_NQR_line_MHz": 1.24}, "Y": {"Vzz_1e21_V_per_m2": 0.34, "asymmetry": 0.38}, "Se1": {"Vzz_1e21_V_per_m2": -3.72, "asymmetry": 0.2}, "Se2": {"Vzz_1e21_V_per_m2": 3.95, "asymmetry": 0.09}}}, "structure": {"cell": {"a": 8.504, "b": 12.006, "c": 4.227}, "sites": [["La", "2a", 0, 0, 0], ["La", "4f", 0.25, 0.25, 0.5], ["Y", "2b", 0.5, 0, 0], ["Se", "4h", 0.2639, 0, 0.5], ["Se", "4i", 0, 0.2573, 0]], "relaxed_in": "r²SCAN+rVV10", "starting_structure": "a calculated one from the Alexandria database"}, "ground_state": {"method": "r²SCAN+rVV10", "program": "dft", "energy_above_hull_meV_per_atom": 11, "magnetic_order": "none"}, "notes_on_the_results": {"notes": ["At La1, a coarser mesh of k-points changes the gradient by 8%.", "At Y, Se1 and Se2, a coarser mesh of k-points may change the gradient by up to a quarter, or by 0.04 × 10²¹ V/m² where it is small.", "Where the asymmetry is near 1, Vzz's sign and axis say little."]}, "run_times": {"this_property": ["r²SCAN+rVV10 single point with electric field gradients, 2 runs (8 atoms): 15 s (864 k-points) and 31 s (1,920 k-points) on 16 vCPUs (AMD EPYC)."]}}